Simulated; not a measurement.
{"series": "TaF5* + H* → TaF4* + HF*, on the clean faces of conductors", "what_changes": "the face", "about": "These values are gathered from the members' own records, and the series may have further members that aren't given here. A pair of members is compared in the methods that have both. The methods disagree on it if two put it in opposite orders, each by more than any stated margin, and it's otherwise too close to tell if one is within that margin. Signs are counted likewise. A percentage is null where the mean size is within the margin. Agreement between methods doesn't show that they're right.", "quantities": [{"quantity": "the reaction's energy, in eV", "methods_and_checks": ["Plane-wave PAW DFT. rev-vdW-DF2 made the structures and vibrations, from starts that learned potentials proposed, and r²SCAN+rVV10, optB88-vdW and RPBE are single points on those structures. optB88-vdW is close kin to rev-vdW-DF2, so their agreement shows little, and RPBE has no dispersion, so it binds large fragments too weakly. A star marks what is adsorbed. Each fragment is alone in its cell on a clean face, where a film that grows is crowded and rough. Energies are electronic, with no zero-point energy unless they say so. Against 9 binding energies of H, O and small molecules on Ru, Rh and Ir, derived from measurements, the mean absolute error was 0.33 eV (29% of the mean size) in rev-vdW-DF2, 0.49 (43%) in r²SCAN+rVV10, 0.33 (29%) in optB88-vdW and 0.29 (25%) in RPBE. In rev-vdW-DF2, all of them were too strong. RPBE's error is mostly that of NH₃ and two alkanes, which it binds too weakly or not at all. In rev-vdW-DF2, 7 differences between them of over 0.2 eV (0.61 on average) were 25% off, and 100% had the right sign. So rev-vdW-DF2 missed our pass mark (0.2 eV and 25%, with differences under 50% off and 85% right in sign). Trends between faces are barely tested. No measured case had a halogen, a precursor or a large ligand, or was on Mo or a compound. In all 26 whole reactions that were checked against tabulated enthalpies (of metal halides, carbonyls and RuO₄), all four methods put the way from the gaseous precursor to the film too far uphill, by a mean 1.6 to 1.9 eV a molecule (47% to 57% of the mean size). Their spread doesn't show this error, and how it's shared among the steps is unknown."], "members": [{"member": "Al₃Ta(110)", "rev-vdW-DF2": 1.2, "r²SCAN+rVV10": 1.38, "optB88-vdW": 1.32, "RPBE": 0.87}, {"member": "TaSi₂(10-12)", "rev-vdW-DF2": 0.95, "r²SCAN+rVV10": 1.11, "optB88-vdW": 1.05, "RPBE": 0.82}], "agreement": {"margin": 0.05, "all methods but RPBE": {"on_each_member's_sign": {"agree": 2, "disagree": 0}, "on_each_pair's_order": {"agree": 1, "disagree": 0}}, "all methods": {"on_each_member's_sign": {"agree": 2, "disagree": 0}, "on_each_pair's_order": {"agree": 0, "disagree": 0, "too_close_to_tell": 1}}, "r²SCAN+rVV10 against rev-vdW-DF2": {"on_each_member's_sign": {"agree": 2, "disagree": 0}, "on_each_pair's_order": {"agree": 1, "disagree": 0}, "mean_difference": 0.17, "mean_absolute_difference_as_percent_of_the_mean_size": 15.8, "mean_absolute_difference_in_changes_between_members_as_percent_of_their_mean_size": 8.0}, "optB88-vdW against rev-vdW-DF2": {"on_each_member's_sign": {"agree": 2, "disagree": 0}, "on_each_pair's_order": {"agree": 1, "disagree": 0}, "mean_difference": 0.11, "mean_absolute_difference_as_percent_of_the_mean_size": 10.2, "mean_absolute_difference_in_changes_between_members_as_percent_of_their_mean_size": 8.0}, "RPBE against rev-vdW-DF2": {"on_each_member's_sign": {"agree": 2, "disagree": 0}, "on_each_pair's_order": {"agree": 0, "disagree": 0, "too_close_to_tell": 1}, "mean_difference": -0.23, "mean_absolute_difference_as_percent_of_the_mean_size": 21.4, "mean_absolute_difference_in_changes_between_members_as_percent_of_their_mean_size": 80.0}}}, {"quantity": "the barrier, as the rise from the reactants to the highest of them, the top and the products, in eV", "methods_and_checks": ["Plane-wave PAW DFT. rev-vdW-DF2 made the structures and vibrations, from starts that learned potentials proposed, and r²SCAN+rVV10, optB88-vdW and RPBE are single points on those structures. optB88-vdW is close kin to rev-vdW-DF2, so their agreement shows little, and RPBE has no dispersion, so it binds large fragments too weakly. A star marks what is adsorbed. Each fragment is alone in its cell on a clean face, where a film that grows is crowded and rough. Energies are electronic, with no zero-point energy unless they say so. Against 15 barriers of small molecules on Ru, Rh, Ir and NiAl, derived from measurements (three are those of functionals that match molecular beams, one of them RPBE), the mean absolute error was 0.41 eV (46% of the mean size) in rev-vdW-DF2, 0.50 (55%) in r²SCAN+rVV10, 0.35 (39%) in optB88-vdW and 0.16 (18%) in RPBE. On average rev-vdW-DF2 put the 7 from the gas 0.56 eV (77%) too low, the 5 splittings on the surface 0.29 eV (31%) too low and the 3 recombinations 0.28 eV (22%) too high. In rev-vdW-DF2, 29 differences between them of over 0.2 eV (0.87 on average) were 58% off, and 86% had the right sign. So rev-vdW-DF2 missed our pass mark (0.2 eV and 25%, with differences under 50% off and 85% right in sign). RPBE met it. Trends between faces are barely tested. No measured case had a halogen, a precursor or a large ligand, or was on Mo or a silicide. In all 26 whole reactions that were checked against tabulated enthalpies (of metal halides, carbonyls and RuO₄), all four methods put the way from the gaseous precursor to the film too far uphill, by a mean 1.6 to 1.9 eV a molecule (47% to 57% of the mean size). Their spread doesn't show this error, and how it's shared among the steps is unknown."], "members": [{"member": "Al₃Ta(110)", "note": "On a rigid slab the saddle has no imaginary mode, so its lowest one is left out of the rates.", "rev-vdW-DF2": 1.6, "r²SCAN+rVV10": 1.64, "optB88-vdW": 1.71, "RPBE": 1.63}, {"member": "TaSi₂(10-12)", "rev-vdW-DF2": 1.61, "r²SCAN+rVV10": 1.76, "optB88-vdW": 1.66, "RPBE": 1.52}, {"member": "ε-TaN(10-11)", "note": "On the lowest proposed path DFT couldn't converge this step's saddle, so the barrier is only an estimate, which may be too high or too low. ", "r²SCAN+rVV10": 3.07, "optB88-vdW": 3.04, "RPBE": 3.07}]}]}